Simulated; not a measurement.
{"formula": "Hf2Ni5P3", "space_group": "Cmc2_1", "property": "a calculation that gave no result", "of": {"calculation": "a search for hops corrected by DFT", "settings": {"ion": "Ni", "by": "interstitial", "directions": 1}}, "method": {"name": "a search for hops corrected by DFT, for the crystal as relaxed in r²SCAN", "program": "UPET 0.3.1, and the DFT code"}, "structure": {"cell": {"a": 3.718, "b": 21.992, "c": 6.199}, "sites": [["Hf", "4a", 0, 0.0239, 0], ["Hf", "4a", 0, 0.3239, 0.0252], ["Ni", "4a", 0, 0.0948, 0.3828], ["Ni", "4a", 0, 0.2109, 0.2405], ["Ni", "4a", 0, 0.21, 0.8407], ["Ni", "4a", 0, 0.3727, 0.5314], ["Ni", "4a", 0, 0.4431, 0.1684], ["P", "4a", 0, 0.1133, 0.7483], ["P", "4a", 0, 0.2688, 0.5415], ["P", "4a", 0, 0.4533, 0.7859]], "relaxed_in": "r²SCAN", "starting_structure": "a calculated one from the Alexandria database"}, "ground_state": {"method": "r²SCAN", "program": "dft", "energy_above_hull_meV_per_atom": 79, "magnetic_order": "none"}, "notes_on_the_results": {"notes": ["No barrier is given for interstitial Ni, since DFT didn't settle the saddle in 10 steps from the learned potential's structure. The search ran in the learned potential PET-MAD, in a supercell of 120 atoms that repeats every 11.2 Å, with the crystal's lattice held. The interstitial is neutral, since the crystal is a metal. As the potential relaxes it in this supercell, without DFT, the interstitial can rest in several forms. Form A is a pair of Ni atoms 2.28 Å apart that share one Ni4 site. Form B, which is 0.11 eV higher, is at (0.50, 0.64, 0.09), with 1 P at 2.21 Å, 1 Hf at 2.60 Å and 5 Ni at 2.31 to 2.42 Å. Form C, which is 0.54 eV higher, is a pair of Ni atoms 2.15 Å apart that share one Ni4 site. Form D, which is 0.64 eV higher, is a pair of Ni atoms 3.45 Å apart that share one Ni4 site (1 atom of P has moved 1.7 Å). In r²SCAN, form A is the lowest, and form B is 0.02 eV higher. Energies are counted from the interstitial's lowest form, and the potential's values, in the same supercell, are in brackets. Those values, all of the potential's other figures below and the lengths of the hops come from structures that the potential relaxed and DFT didn't. The interstitial's hop calculated in r²SCAN is one from form A to form B, of 1.15 Å, with its saddle at 0.33 eV (0.11). DFT's steps broke off before they had settled the saddle at 0.33 eV, so that energy is only the last step's, and is no result. The potential's own energies, on structures that it relaxed and DFT didn't, give 0.11 eV in this supercell. Taken as they stand, DFT's give a path along a at 0.33 eV. That figure comes from a run that broke down, so it is no result. DFT starts each form from the potential's structure, and can relax it into another, so two forms with one energy in DFT may have become the same. In the supercell the potential has 0.11 eV for the saddle that limits its own easiest path, and on the same structures, with no atom moved, a second potential, PET-OMat, has 0.02 eV."]}, "run_times": {"this_calculation": ["The learned potential PET-MAD, relaxations and nudged elastic bands for an interstitial's hops, then single points of the smaller cell in PET-OMat (121 atoms, at least 24 paths, minima and saddles relaxed again with 241 atoms): 5.1 h on 16 vCPUs (AMD EPYC).", "The learned potential PET-MAD, finite-difference Hessian to precondition DFT's steps, 3 runs (121 atoms): 1.9 to 2.3 min each on 4 vCPUs (Intel Xeon), summing to 6.5 min.", "r²SCAN single point, 17 runs (121 atoms, 36 k-points): 4.3 to 18 min each on 16 vCPUs, summing to 2.8 h.", "Together these used 127 vCPU-hours."]}}